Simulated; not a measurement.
{"formula": "MnGaCr4S8", "space_group": "F-43m", "property": "relaxed structure and formation energy", "method": {"name": "r²SCAN", "program": "dft", "known_error": "On magnetic metals in our tests, it missed measured formation enthalpies by 0.08 eV per atom and volumes by 2% on average. Its competing phases and elements may have used one too. Put on one zero, their energies agreed within 0.13 meV per atom in nine of ten, but about one magnetic run in fifty ended in another state."}, "notes": ["A learned potential took the relaxation's first steps, and DFT finished it. No distortion of lower symmetry was looked for, except any that an order of spins or orbitals brings, so the crystal may be unstable against one.", "The hull is built from a list of measured and predicted phases of these elements, in the same method. Most of those were relaxed by a learned potential and then loosely by DFT, which in a few left the potential's cell as it was.", "In our tests the cohesive energies of 22 transition metals missed by 0.4 eV per atom on average, and a compound carries its elements' errors in proportion.", "The states at the Fermi level are averaged over about 0.1 eV.", "A label such as S1 counts that element's sites, in the structure's order.", "Our list of phases has no other structure of this formula, so none was compared.", "Without a U, r²SCAN can turn an insulating sulfide or selenide with moments into a metal, as r²SCAN did GaV₄S₈ in our tests, though most such metals had no gap in HSE06 either.", "r²SCAN can give a metal moments that are too large, or that the real one lacks, and can choose the wrong order."], "values": {"formation_energy_eV_per_atom": -1.026, "energy_above_hull_meV_per_atom": 13, "cohesive_energy_eV_per_atom": 4.14, "band_gap_eV": 0.0, "states_at_fermi_level_per_eV_per_atom": 0.34, "unenhanced_sommerfeld_coefficient_mJ_per_K2_per_mol_of_atoms": 0.8, "density_g_per_cm3": 3.84, "volume_Å3_per_atom": 18.18, "magnetic_order": "ferrimagnetic", "kind_of_order_is_decided_in_this_method": true, "net_moment_μB_per_formula_unit": 7.62, "dimensions_of_bonding": 3, "is_polar": false, "nearest_neighbours_Å": {"Ga–S": 2.34, "Mn–S": 2.36, "Cr–S": 2.39}, "neighbours": {"Mn": "4 S at 2.36 Å [MnS₄ tetrahedron]", "Ga": "4 S at 2.34 Å [GaS₄ tetrahedron]", "Cr": "6 S (3 at 2.39 and 3 at 2.46 Å) [CrS₆ octahedron, angles 84 to 95°]", "S1": "1 Ga at 2.34 Å and 3 Cr at 2.46 Å", "S2": "1 Mn at 2.36 Å and 3 Cr at 2.39 Å"}, "shortest_distances_of_other_pairs_Å": {"Cr–Cr": 3.48}, "lowest_mixture_of_other_formulas": [{"formula": "MnCr2S4", "space_group": "Fd-3m", "share_of_atoms": 0.5, "formation_energy_eV_per_atom": -1.108, "structure_is_from": "the Materials Project"}, {"formula": "GaCr5S8", "space_group": "F-43m", "share_of_atoms": 0.333, "formation_energy_eV_per_atom": -1.005, "structure_is_by_analogy": true}, {"formula": "GaCrS3", "space_group": "Pnma", "share_of_atoms": 0.119, "formation_energy_eV_per_atom": -0.949, "structure_is_by_analogy": true}, {"formula": "GaS", "space_group": "P6_3/mmc", "share_of_atoms": 0.048, "formation_energy_eV_per_atom": -0.777, "structure_is_from": "the Materials Project"}], "energy_above_that_mixture_meV_per_atom": 13}, "structure": {"cell": {"a": 10.06}, "sites": [["Mn", "4a", 0, 0, 0], ["Ga", "4c", 0.25, 0.25, 0.25], ["Cr", "16e", 0.6277, 0.6277, 0.6277], ["S", "16e", 0.3841, 0.3841, 0.3841], ["S", "16e", 0.8648, 0.8648, 0.8648]], "relaxed_in": "r²SCAN", "before_relaxation": {"source": "a guess, made by putting other elements into another crystal's structure, and relaxing or resizing it with learned potentials", "space_group": "F-43m", "cell": {"a": 10.082}, "sites": [["Mn", "4a", 0, 0, 0], ["Ga", "4c", 0.25, 0.25, 0.25], ["Cr", "16e", 0.6269, 0.6269, 0.6269], ["S", "16e", 0.3832, 0.3832, 0.3832], ["S", "16e", 0.8644, 0.8644, 0.8644]]}}, "notes_on_the_results": {"notes": ["Through its 4 S, Mn shares corners with 12 Cr. Through its 4 S, Ga shares corners with 12 Cr. Through its 6 S, Cr shares edges with 6 Cr, and corners with 3 Mn and 3 Ga.", "The formation energy is relative to antiferromagnetic δ-Mn (lower in r²SCAN than its usual form), α-Ga, antiferromagnetic bcc Cr and orthorhombic S₈.", "The relaxed crystal is itself among the listed phases, one built by analogy with a form of CuGaCr₄S₈.", "Its Fermi level lies about 1.0 eV above a gap of about 0.4 eV, with 1 electron between them for every 14 atoms."]}, "run_times": {"relaxation_and_ground_state": ["The learned potential PET-OMat, first guess at the structure, which DFT may not use (14 atoms): 9 s on 4 vCPUs (AMD EPYC).", "r²SCAN single point, 5 runs (14 atoms, spin-polarised): from 19 s (4×4×4 k-mesh) to 36 s (7×7×7 k-mesh) on 4 vCPUs (AMD EPYC), summing to 2.2 min.", "r²SCAN single point, 8 runs (spin-polarised, light settings): from 10 s (14 atoms, 6×6×6 k-mesh) to 48 s (28 atoms, 108 k-points) on 16 vCPUs (AMD EPYC), summing to 3.4 min.", "r²SCAN relaxation, 3 runs (14 atoms, spin-polarised): from 15 s (6×6×6 k-mesh, 4 steps) to 21 s (6×6×6 k-mesh, 6 steps) on 16 vCPUs (AMD EPYC), summing to 52 s.", "r²SCAN single point with band energies (14 atoms, 7×7×7 k-mesh, bands at 47 k-points, spin-polarised): 17 s on 16 vCPUs (AMD EPYC).", "Together these used 82 vCPU-minutes."]}}